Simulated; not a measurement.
{"formula": "C9H10N4O4", "space_group": "P-1", "property": "band gap under pressure", "method": {"name": "r²SCAN+rVV10, from cells of slightly less and more volume with the shape and atoms relaxed, at 0 K", "program": "dft", "known_error": "In our tests of r²SCAN on nine mostly stiff crystals without moments, the gap's dE/d ln V was on average 1.0 eV from the measured one and its dE/dP 7 meV per GPa, though a soft crystal's error per GPa can be many times that."}, "notes": ["Its molecules, chains or layers are only weakly bound to one another, so the modulus, and any slope per GPa, is rough."], "caution": "Some of these results are doubtful; see the notes after them.", "structure": {"cell": {"a": 6.946, "b": 8.082, "c": 9.933, "alpha": 67.07, "beta": 88.18, "gamma": 76}, "sites": [["C", "2i", 0.0055, 0.2594, 0.4971], ["C", "2i", 0.026, 0.3226, 0.3426], ["C", "2i", 0.1009, 0.7028, 0.7489], ["C", "2i", 0.1544, 0.8233, 0.4485], ["C", "2i", 0.2031, 0.1621, 0.9775], ["C", "2i", 0.2308, 0.228, 0.818], ["C", "2i", 0.25, 0.7893, 0.6894], ["C", "2i", 0.2786, 0.8478, 0.5391], ["C", "2i", 0.4085, 0.3013, 0.7626], ["H", "2i", 0.062, 0.1241, 1.002], ["H", "2i", 0.0829, 0.6542, 0.8654], ["H", "2i", 0.1717, 0.8696, 0.3321], ["H", "2i", 0.2123, 0.2686, 0.0174], ["H", "2i", 0.2451, 0.3305, 0.5463], ["H", "2i", 0.3255, 0.0422, 0.0368], ["H", "2i", 0.3706, 0.4338, 0.6677], ["H", "2i", 0.3977, 0.9136, 0.4951], ["H", "2i", 0.4854, 0.3204, 0.8471], ["H", "2i", 0.5124, 0.2028, 0.7276], ["O", "2i", 0.183, 0.4744, 0.1414], ["O", "2i", 0.2991, 0.4325, 0.3548], ["O", "2i", 0.3525, 0.7693, 0.9141], ["O", "2i", 0.4911, 0.0985, 0.2748], ["N", "2i", 0.0998, 0.2137, 0.7366], ["N", "2i", 0.1304, 0.2737, 0.5902], ["N", "2i", 0.1776, 0.4153, 0.2747], ["N", "2i", 0.3786, 0.8209, 0.7831]], "relaxed_in": "r²SCAN+rVV10", "starting_structure": "a measured one from the Crystallography Open Database"}, "values": {"gap_slope_with_pressure_meV_per_GPa": -69.7, "gap_slope_with_log_volume_eV": 0.89, "least_direct_gap_slope_with_log_volume_eV": 0.88, "hydrostatic_bulk_modulus_GPa": 12.8}, "ground_state": {"method": "r²SCAN+rVV10", "program": "dft", "energy_above_hull_meV_per_atom": 462, "band_gap_eV": 1.92, "magnetic_order": "none"}, "notes_on_the_results": {"notes": ["With 2% less and more volume (steps of 0.02 in ln V), and the shape and atoms relaxed, the pressure changes by +0.28 and −0.23 GPa, which is a bulk modulus of 12.8 GPa. Each 1% of volume changes a by 0.28%, b by 0.41% and c by 0.28%, and the angles too.", "The r²SCAN+rVV10 gap changes by −18 meV when squeezed and by +17 meV when stretched, so dE/d ln V is 0.89 eV and dE/dP is −69.7 meV per GPa.", "The gap stays direct, so the least direct gap has nearly the same slope.", "A slope of under 1 eV in the volume is within the method's error, so even its sign is unsure.", "The remaining notes are on the crystal's structure and ground state.", "In our tests on crystals of molecules, so narrow a gap in r²SCAN+rVV10 was typically 25 to 40% narrower than HSE06's, which may itself be too narrow."]}, "run_times": {"this_property": ["r²SCAN+rVV10 relaxation in a fixed cell, 11 runs (54 atoms, 96 k-points): from 40 s (1 step) to 2.9 min (11 steps) on 16 vCPUs (Intel Xeon), summing to 19 min.", "r²SCAN+rVV10 single point with band energies, 3 runs (54 atoms, 24 k-points): from 7 s (bands at 45 k-points) to 36 s (bands at 80 k-points) on 16 vCPUs, summing to 58 s.", "Together these used 5.2 vCPU-hours."]}}